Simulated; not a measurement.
{"formula": "Ta2O5", "space_group": "C2/c", "property": "Seebeck coefficient against doping and temperature", "of": {"carriers": "electrons"}, "method": {"name": "Boltzmann equation at a constant relaxation time, on HSE06's bands with spin–orbit coupling, as our own script fitted them to its levels and r²SCAN's", "program": "The DFT code and BoltzTraP2 26.3.1", "known_error": "In our only tests with gaps over 1 eV in r²SCAN, on three oxides and TiCoSb, whose gaps reach 2.2 eV, it fell short of all 14 measured coefficients, typically by a third."}, "notes": ["BoltzTraP2 interpolated the bands from 294 k-points that symmetry leaves distinct, and misses further points near the edges by about 1 meV.", "Each mass is that of one parabolic band with as many electrons and the same conductivity or Seebeck coefficient.", "The values without an axis are for grains of all orientations side by side. In so low a symmetry the axes are the conductivity's principal ones, which are found anew at each doping and temperature.", "While one sign of carrier conducts, the coefficient depends on how the relaxation time changes with energy, and not on its length. The second set of values has scattering in proportion to the density of states, which in doped crystals missed measurements by more, nearly always falling short, and sometimes had the wrong sign.", "Doping only moves the Fermi level in the static crystal's bands, which is crude at 10²¹ per cm³. Phonon drag and polarons are left out, and whether the crystal can be so doped or so heated isn't calculated.", "The remaining notes are on the crystal's structure and ground state.", "In a wide-gap oxide of Ti, V, Nb, Ta, Mo or W, the gap in r²SCAN is typically 0 to 15% below the measured edge of absorption, by our tests."], "caution": "Some of these results are doubtful; see the notes after them.", "values": {"net_doping_per_cm3": [1e+18, 1e+19, 1e+20, 1e+21], "seebeck_coefficient_microvolt_per_K": {"300 K": [-716, -518, -323, -147], "600 K": [-792, -594, -395, -200], "900 K": [-824, -626, -427, -229]}, "seebeck_coefficient_with_scattering_by_density_of_states_microvolt_per_K": {"300 K": [-656, -458, -264, -111], "600 K": [-764, -566, -369, -186], "900 K": [-814, -616, -418, -225]}, "seebeck_coefficient_by_axis_microvolt_per_K": {"best conducting": {"300 K": [-730, -532, -338, -156], "600 K": [-799, -600, -402, -203], "900 K": [-831, -633, -434, -236]}, "second": {"300 K": [-701, -503, -307, -130], "600 K": [-798, -600, -402, -209], "900 K": [-829, -631, -433, -234]}, "third": {"300 K": [-716, -518, -320, -150], "600 K": [-775, -576, -378, -184], "900 K": [-805, -607, -409, -210]}}, "conductivity_over_relaxation_time_1e18_per_ohm_m_s": {"300 K": [0.0095, 0.095, 0.94, 8.6], "600 K": [0.0081, 0.081, 0.81, 7.8], "900 K": [0.0073, 0.073, 0.72, 7.0]}, "conductivity_over_relaxation_time_by_axis_1e18_per_ohm_m_s": {"best conducting": {"300 K": [0.011, 0.11, 1.1, 11], "600 K": [0.01, 0.1, 1.0, 10], "900 K": [0.0095, 0.095, 0.95, 9.3]}, "second": {"300 K": [0.0091, 0.091, 0.89, 7.6], "600 K": [0.0072, 0.072, 0.72, 6.8], "900 K": [0.0067, 0.066, 0.66, 6.4]}, "third": {"300 K": [0.0083, 0.083, 0.81, 6.9], "600 K": [0.0069, 0.069, 0.68, 6.2], "900 K": [0.0056, 0.056, 0.56, 5.2]}}, "fermi_level_above_the_conduction_band_bottom_eV": {"300 K": [-0.15, -0.09, -0.03, 0.05], "600 K": [-0.36, -0.24, -0.12, 0.01], "900 K": [-0.58, -0.41, -0.23, -0.03]}, "conductivity_mass_in_electron_masses": {"300 K": [3.0, 3.0, 3.0, 3.3], "600 K": [3.5, 3.5, 3.5, 3.6], "900 K": [3.9, 3.9, 3.9, 4.0]}, "seebeck_mass_in_electron_masses": {"300 K": [5.6, 5.6, 5.7, 5.9], "600 K": [5.0, 5.0, 5.0, 4.8], "900 K": [4.3, 4.3, 4.3, 4.1]}, "highest_power_factor_over_relaxation_time_1e10_W_per_m_K2_s": {"300 K": 19, "600 K": 31, "900 K": 37}, "doping_at_that_power_factor_per_cm3": {"300 K": 1e+21, "600 K": 1e+21, "900 K": 1e+21}, "seebeck_coefficient_at_that_power_factor_microvolt_per_K": {"300 K": -147, "600 K": -200, "900 K": -229}, "gap_of_these_bands_eV": 4.7}, "structure": {"cell": {"a": 12.82, "b": 4.867, "c": 5.534, "beta": 103.83}, "sites": [["Ta", "8f", 0.1402, 0.2463, 0.2654], ["O", "4e", 0, 0.1031, 0.25], ["O", "8f", 0.1102, 0.4453, 0.9751], ["O", "8f", 0.2049, 0.0706, 0.6275]], "relaxed_in": "r²SCAN", "starting_structure": "a calculated one from the Open Quantum Materials Database"}, "ground_state": {"method": "r²SCAN", "program": "dft", "energy_above_hull_meV_per_atom": 0, "magnetic_order": "none"}, "notes_on_the_results": {"notes": ["The bands are r²SCAN's, corrected by a fit to HSE06's own levels at 42 k-points. Near the edges the fit misses a point that is left out of it by about 5 meV, on average.", "The bands have a gap of 4.70 eV, against a gap of 3.64 eV in r²SCAN with spin–orbit coupling.", "Within 0.3 eV of their bottom, the conduction bands have minima at a point near k = (0.12, 0.45, −0.07) (2 valleys). Here k is in the reciprocal axes of the conventional cell. Valleys with a barrier of under 15 meV between them count as one.", "The highest power factor is sought among the dopings of 10¹⁷ to 10²¹ per cm³ that give the coefficient the carriers' own sign, and leave the Fermi level within 0.5 eV of the gap. At 300, 600 and 900 K it is still rising at one of those limits."]}, "run_times": {"this_property": ["r²SCAN+SOC single point with band energies, 6 runs (14 atoms, 60 k-points): from 11 s (bands at 5 k-points) to 2.2 min (bands at 123 k-points) on 16 vCPUs, summing to 6.5 min.", "Gaussian-process model of a hybrid's correction to the bands, 3 runs: 2 s each on 4 vCPUs (Intel Xeon), summing to 6 s.", "HSE06+SOC single point with band energies, 2 runs (14 atoms, 30 k-points, light settings): 3.9 min (bands at 12 k-points) and 7.8 min (bands at 18 k-points) on 16 vCPUs (AMD EPYC).", "BoltzTraP2, band interpolation and Boltzmann transport (14 atoms, 13 bands, 294 irreducible k-points): 8 s on 4 vCPUs (Intel Xeon).", "BoltzTraP2, band interpolation and search for valleys (14 atoms, 13 bands, 294 irreducible k-points): 4 s on 4 vCPUs (Intel Xeon).", "Together these used 4.8 vCPU-hours."]}}